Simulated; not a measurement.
{"series": "HI* + Cl* → HCl* + I*, on the clean faces of conductors", "what_changes": "the face", "about": "These values are gathered from the members' own records, and the series may have further members that aren't given here. A pair of members is compared in the methods that have both. The methods disagree on it if two put it in opposite orders, each by more than any stated margin, and it's otherwise too close to tell if one is within that margin. Signs are counted likewise. A percentage is null where the mean size is within the margin. Agreement between methods doesn't show that they're right.", "quantities": [{"quantity": "the reaction's energy, in eV", "methods_and_checks": ["Plane-wave PAW DFT. rev-vdW-DF2 made the structures and vibrations, from starts that learned potentials proposed, and r²SCAN+rVV10, optB88-vdW and RPBE are single points on those structures. optB88-vdW is close kin to rev-vdW-DF2, so their agreement shows little, and RPBE has no dispersion, so it binds large fragments too weakly. A star marks what is adsorbed. Each fragment is alone in its cell on a clean face, where a film that grows is crowded and rough. Energies are electronic, with no zero-point energy unless they say so. Against 9 binding energies of H, O and small molecules on Ru, Rh and Ir, derived from measurements, the mean absolute error was 0.33 eV (29% of the mean size) in rev-vdW-DF2, 0.49 (43%) in r²SCAN+rVV10, 0.33 (29%) in optB88-vdW and 0.29 (25%) in RPBE. In rev-vdW-DF2, all of them were too strong. RPBE's error is mostly that of NH₃ and two alkanes, which it binds too weakly or not at all. In rev-vdW-DF2, 7 differences between them of over 0.2 eV (0.61 on average) were 25% off, and 100% had the right sign. So rev-vdW-DF2 missed our pass mark (0.2 eV and 25%, with differences under 50% off and 85% right in sign). Trends between faces are barely tested. No measured case had a halogen, a precursor or a large ligand, or was on Mo or a compound."], "members": [{"member": "Co(0001)", "rev-vdW-DF2": -0.24, "r²SCAN+rVV10": -0.18, "optB88-vdW": -0.28, "RPBE": -0.42}, {"member": "Cu(111)", "rev-vdW-DF2": -0.47, "r²SCAN+rVV10": -0.43, "optB88-vdW": -0.46, "RPBE": -0.68}, {"member": "Mo(110)", "rev-vdW-DF2": 0.04, "r²SCAN+rVV10": 0.02, "optB88-vdW": 0.03, "RPBE": -0.1}, {"member": "Rh(111)", "rev-vdW-DF2": -0.51, "r²SCAN+rVV10": -0.53, "optB88-vdW": -0.49, "RPBE": -0.55}, {"member": "Ru(0001)", "rev-vdW-DF2": -0.41, "r²SCAN+rVV10": -0.46, "optB88-vdW": -0.4, "RPBE": -0.45}, {"member": "W(110)", "rev-vdW-DF2": -0.02, "r²SCAN+rVV10": -0.02, "optB88-vdW": -0.05, "RPBE": -0.16}], "agreement": {"margin": 0.05, "all methods but RPBE": {"on_each_member's_sign": {"agree": 4, "disagree": 0, "too_close_to_tell": 2}, "on_each_pair's_order": {"agree": 12, "disagree": 0, "too_close_to_tell": 3}}, "all methods": {"on_each_member's_sign": {"agree": 4, "disagree": 0, "too_close_to_tell": 2}, "on_each_pair's_order": {"agree": 11, "disagree": 1, "too_close_to_tell": 3}}, "r²SCAN+rVV10 against rev-vdW-DF2": {"on_each_member's_sign": {"agree": 4, "disagree": 0, "too_close_to_tell": 2}, "on_each_pair's_order": {"agree": 12, "disagree": 0, "too_close_to_tell": 3}, "mean_difference": 0.00167, "mean_absolute_difference_as_percent_of_the_mean_size": 11.2, "mean_absolute_difference_in_changes_between_members_as_percent_of_their_mean_size": 17.6}, "optB88-vdW against rev-vdW-DF2": {"on_each_member's_sign": {"agree": 4, "disagree": 0, "too_close_to_tell": 2}, "on_each_pair's_order": {"agree": 14, "disagree": 0, "too_close_to_tell": 1}, "mean_difference": -0.00667, "mean_absolute_difference_as_percent_of_the_mean_size": 7.1, "mean_absolute_difference_in_changes_between_members_as_percent_of_their_mean_size": 10.3}, "RPBE against rev-vdW-DF2": {"on_each_member's_sign": {"agree": 4, "disagree": 0, "too_close_to_tell": 2}, "on_each_pair's_order": {"agree": 13, "disagree": 0, "too_close_to_tell": 2}, "mean_difference": -0.125, "mean_absolute_difference_as_percent_of_the_mean_size": 44.4, "mean_absolute_difference_in_changes_between_members_as_percent_of_their_mean_size": 29.7}}}, {"quantity": "the barrier, as the rise from the reactants to the highest of them, the top and the products, in eV", "methods_and_checks": ["Plane-wave PAW DFT. rev-vdW-DF2 made the structures and vibrations, from starts that learned potentials proposed, and r²SCAN+rVV10, optB88-vdW and RPBE are single points on those structures. optB88-vdW is close kin to rev-vdW-DF2, so their agreement shows little, and RPBE has no dispersion, so it binds large fragments too weakly. A star marks what is adsorbed. Each fragment is alone in its cell on a clean face, where a film that grows is crowded and rough. Energies are electronic, with no zero-point energy unless they say so. Against 15 barriers of small molecules on Ru, Rh, Ir and NiAl, derived from measurements (three are those of functionals that match molecular beams, one of them RPBE), the mean absolute error was 0.41 eV (46% of the mean size) in rev-vdW-DF2, 0.50 (55%) in r²SCAN+rVV10, 0.35 (39%) in optB88-vdW and 0.16 (18%) in RPBE. On average rev-vdW-DF2 put the 7 from the gas 0.56 eV (77%) too low, the 5 splittings on the surface 0.29 eV (31%) too low and the 3 recombinations 0.28 eV (22%) too high. In rev-vdW-DF2, 29 differences between them of over 0.2 eV (0.87 on average) were 58% off, and 86% had the right sign. So rev-vdW-DF2 missed our pass mark (0.2 eV and 25%, with differences under 50% off and 85% right in sign). RPBE met it. Trends between faces are barely tested. No measured case had a halogen, a precursor or a large ligand, or was on Mo or a silicide."], "members": [{"member": "Co(0001)", "rev-vdW-DF2": 0.04, "r²SCAN+rVV10": 0.08, "optB88-vdW": 0.03, "RPBE": 0.07}, {"member": "Cu(111)", "note": "On the lowest proposed path DFT found no saddle, and its start relaxed straight to the products.", "rev-vdW-DF2": 0.0, "r²SCAN+rVV10": 0.0, "optB88-vdW": 0.0, "RPBE": 0.0}, {"member": "Mo(110)", "rev-vdW-DF2": 0.21, "r²SCAN+rVV10": 0.22, "optB88-vdW": 0.22, "RPBE": 0.24}, {"member": "Rh(111)", "rev-vdW-DF2": 0.05, "r²SCAN+rVV10": 0.03, "optB88-vdW": 0.09, "RPBE": 0.17}, {"member": "Ru(0001)", "note": "The minimum just before the top, with the reactants side by side, lies 0.14 eV below them apart, so the barrier from there is that much higher.", "rev-vdW-DF2": 0.04, "r²SCAN+rVV10": 0.0, "optB88-vdW": 0.08, "RPBE": 0.16}, {"member": "W(110)", "rev-vdW-DF2": 0.21, "r²SCAN+rVV10": 0.24, "optB88-vdW": 0.21, "RPBE": 0.24}], "agreement": {"margin": 0.05, "all methods but RPBE": {"on_each_member's_sign": {"agree": 2, "disagree": 0, "too_close_to_tell": 4}, "on_each_pair's_order": {"agree": 8, "disagree": 0, "too_close_to_tell": 7}}, "all methods": {"on_each_member's_sign": {"agree": 2, "disagree": 0, "too_close_to_tell": 4}, "on_each_pair's_order": {"agree": 8, "disagree": 1, "too_close_to_tell": 6}}, "r²SCAN+rVV10 against rev-vdW-DF2": {"on_each_member's_sign": {"agree": 2, "disagree": 0, "too_close_to_tell": 4}, "on_each_pair's_order": {"agree": 8, "disagree": 0, "too_close_to_tell": 7}, "mean_difference": 0.00333, "mean_absolute_difference_as_percent_of_the_mean_size": 25.5, "mean_absolute_difference_in_changes_between_members_as_percent_of_their_mean_size": 35.7}, "optB88-vdW against rev-vdW-DF2": {"on_each_member's_sign": {"agree": 2, "disagree": 0, "too_close_to_tell": 4}, "on_each_pair's_order": {"agree": 8, "disagree": 0, "too_close_to_tell": 7}, "mean_difference": 0.0133, "mean_absolute_difference_as_percent_of_the_mean_size": 18.2, "mean_absolute_difference_in_changes_between_members_as_percent_of_their_mean_size": 24.2}, "RPBE against rev-vdW-DF2": {"on_each_member's_sign": {"agree": 2, "disagree": 0, "too_close_to_tell": 4}, "on_each_pair's_order": {"agree": 8, "disagree": 0, "too_close_to_tell": 7}, "mean_difference": 0.055, "mean_absolute_difference_as_percent_of_the_mean_size": 60.0, "mean_absolute_difference_in_changes_between_members_as_percent_of_their_mean_size": 55.4}}}]}